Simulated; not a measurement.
{"material": "Ni₂In on diamond(110)", "family": "contacts to diamond", "design": {"semiconductor": "diamond", "face": "(110)", "contact": "Ni2In", "termination": null}, "name": "Ni₂In on diamond(110)", "semiconductor": "diamond", "semiconductor_face": "(110)", "contact": "Ni2In", "contact_structure": "relaxed from COD 7063465", "contact_space_group": "P6_3/mmc", "spin": "none, so any magnetic order is left out", "terminating_element": null, "segregated_element": null, "method": "Periodic cells of alternating semiconductor and contact, each with two interfaces and its own orientation of the contact, which takes the strain. The learned potential PET-MAD chose each cell's endings and arrangement. Our DFT code then relaxed all but the semiconductor's middle in r²SCAN (PAW, 480 eV). A barrier joins r²SCAN's Fermi level to the bulk's HSE06 band edges through the electrostatic potential in that middle, with spin–orbit coupling in the valence edge. It and the interface energy are means of the cell's two interfaces. The interface energy is against the bulk semiconductor and the strained contact, whose strain energy is the learned potential's, at the chemical potentials given, and against the pure element for any added atoms. A relaxation has settled once its forces are under 0.12 eV/Å and the next step promises under 0.03 eV, or once they are under 0.35 eV/Å and two steps have gained under 0.03 eV.", "check_against_measurements": {"summary": "This method failed its comparison with measurements on such contacts. Against published hole barriers of 38 contacts on bare or terminated diamond, it was 0.62 eV off (root mean square), and 0.31 eV too high on average. The difference between two contacts or terminations was 0.66 eV off, which ties with the 0.67 eV of predicting none. Compounds and interface energies are unchecked. That comparison came before terminated faces were made to keep their order, and a rerun of most of those cases was no better. The calculated gap is 5.30 eV, against a measured 5.47 (as quoted by Baumann and Nemanich, Journal of Applied Physics 83, 2072, 1998). So these values are this method's, and aren't known to be a real contact's.", "properties": {}}, "notes": ["with one cell, the barrier is that of the arrangement found, and another search could give a different one", "every interface is clean and at 0 K; the search lets the outer 3 to 4 Å of each crystal mix, which for a reactive metal can take up most or all of the contact, as that may be only 11 Å thick", "the search is short and can miss the lowest arrangement, and the barriers have no image lowering or band bending", "the k-mesh is shifted to leave out the zone's centre, so states at a band's very edge aren't sampled; a negative barrier means that the Fermi level lies in the band, and its size is rough", "VASP supplied the band edges' small steps from the k-mesh to the true extrema, and the spin–orbit shift"], "electron_barrier_eV": 4.07, "hole_barrier_eV": 1.23, "hse06_band_gap_eV": 5.3, "interface_energy_J_per_m2": 3.94, "values_are": "means over the cells", "cells_without_a_result": 0, "barrier_standard_error_eV": 0.14, "barrier_standard_error_is": "from the 0.14 eV by which such a contact's cells usually scatter", "chemical_potentials_against_the_elements_eV": {"C": 0.0, "Ni": -0.01, "In": -0.02}, "cells": [{"contact_face": "(10-11)", "contact_strains_percent": [2.3, -3.1], "area_angstrom2": 53.8, "formula": "C144In16Ni33", "electron_barrier_eV": 4.07, "hole_barrier_eV": 1.23, "interface_energy_J_per_m2": 3.94, "k_mesh": [6, 2, 1], "largest_force_eV_per_angstrom": 0.29, "relaxation_settled": true, "thickest_mixed_layer_angstrom": 0.0, "contact_atoms": 49, "contact_atoms_over_3.6_angstrom_from_the_semiconductors": 28, "structure_from_the_learned_potential": {"lattice_angstrom": [[2.518, 3.561, 0.0], [-10.071, 7.121, 0.0], [-4.027, 1.025, 28.14]], "species": ["Ni", "Ni", "Ni", "Ni", "In", "In", "Ni", "Ni", "In", "In", "Ni", "Ni", "Ni", "Ni", "C", "C", "C", "C", "C", "C", "C", "C", "C", "C", "C", "C", "C", "C", "C", "C", "C", "C", "C", "C", "C", "C", "C", "C", "C", "C", "C", "C", "C", "C", "C", "C", "C", "C", "C", "C", "C", "C", "C", "C", "C", "C", "C", "C", "C", "C", "C", "C", "C", "C", "C", "C", "C", "C", "C", "C", "C", "C", "C", "C", "C", "C", "C", "C", "C", "C", "C", "C", "C", "C", "C", "C", "C", "C", "C", "C", "C", "C", "C", "C", "C", "C", "C", "C", "C", "C", "C", "C", "C", "C", "C", "C", "C", "C", "C", "C", "C", "C", "C", "C", "C", "C", "C", "C", "C", "C", "C", "C", "C", "C", "C", "C", "C", "C", "C", "C", "C", "C", "C", "C", "C", "C", "C", "C", "C", "C", "C", "C", "C", "C", "C", "C", "C", "C", "C", "C", "C", "C", "C", "C", "C", "C", "C", "C", "Ni", "Ni", "Ni", "Ni", "In", "In", "Ni", "In", "In", "Ni", "Ni", "Ni", "Ni", "Ni", "Ni", "In", "In", "Ni", "Ni", "In", "In", "Ni", "Ni", "Ni", "Ni", "Ni", "Ni", "In", "In", "Ni", "Ni", "In", "In", "Ni", "Ni"], "cartesian_positions_angstrom": [[-5.866, 7.648, -11.146], [-2.117, 2.376, -11.244], [-6.291, 5.111, -10.449], [0.043, 3.614, -10.501], [-4.009, 6.129, -9.991], [-0.077, 1.12, -9.947], [-4.006, 3.144, -9.911], [-7.002, 9.302, -9.77], [-7.421, 6.981, -8.983], [-1.96, 4.168, -8.906], [-2.26, 1.672, -8.552], [1.217, 2.877, -8.41], [-5.107, 7.853, -8.277], [-5.085, 4.333, -8.217], [-2.52, 6.266, -6.96], [-5.057, 6.258, -6.928], [-1.241, 5.421, -6.915], [-3.813, 5.43, -6.918], [-7.566, 6.155, -6.894], [-7.568, 9.685, -6.893], [-6.272, 8.885, -6.888], [-6.296, 5.359, -6.878], [-1.259, 1.836, -6.861], [-2.494, 2.621, -6.851], [0.027, 2.603, -6.852], [1.258, 1.843, -6.779], [-2.52, 3.617, -5.704], [-8.812, 7.947, -5.69], [-1.261, 4.461, -5.699], [-7.55, 10.677, -5.696], [-0.002, 3.585, -5.678], [-3.782, 4.478, -5.687], [1.263, 4.428, -5.684], [-7.553, 7.106, -5.669], [-5.034, 3.582, -5.665], [-6.295, 7.974, -5.659], [-5.031, 7.133, -5.645], [-3.77, 8.008, -5.648], [-2.512, 2.68, -4.415], [0.001, 2.665, -4.406], [-1.256, 1.778, -4.409], [-2.514, 6.236, -4.408], [-1.252, 5.35, -4.418], [1.267, 1.776, -4.404], [-7.551, 9.788, -4.416], [-3.776, 5.349, -4.403], [-7.564, 6.221, -4.398], [-5.04, 6.227, -4.402], [-6.306, 8.888, -4.4], [-6.301, 5.338, -4.389], [-7.553, 7.121, -3.147], [-6.294, 8.011, -3.147], [-2.518, 7.121, -3.147], [-3.777, 4.451, -3.147], [-5.036, 7.121, -3.147], [-3.777, 8.011, -3.147], [-2.518, 3.561, -3.147], [-1.259, 4.451, -3.147], [-7.553, 10.682, -3.147], [-8.812, 8.011, -3.147], [0.0, 3.561, -3.147], [-1.259, 0.89, -3.147], [-6.294, 8.902, -1.888], [-7.553, 6.231, -1.888], [-3.777, 5.341, -1.888], [-2.518, 6.231, -1.888], [-6.294, 5.341, -1.888], [-5.036, 6.231, -1.888], [-1.259, 5.341, -1.888], [-2.518, 2.67, -1.888], [-8.812, 8.902, -1.888], [-7.553, 9.792, -1.888], [-1.259, 1.78, -1.888], [0.0, 2.67, -1.888], [-7.553, 7.121, -0.629], [-6.294, 8.011, -0.629], [-2.518, 7.121, -0.629], [-3.777, 4.451, -0.629], [-5.036, 7.121, -0.629], [-3.777, 8.011, -0.629], [-2.518, 3.561, -0.629], [-1.259, 4.451, -0.629], [-7.553, 10.682, -0.629], [-8.812, 8.011, -0.629], [0.0, 3.561, -0.629], [1.259, 4.451, -0.629], [-6.294, 8.902, 0.629], [-7.553, 6.231, 0.629], [-3.777, 5.341, 0.629], [-2.518, 6.231, 0.629], [-6.294, 5.341, 0.629], [-5.036, 6.231, 0.629], [-1.259, 5.341, 0.629], [-2.518, 2.67, 0.629], [-8.812, 8.902, 0.629], [-7.553, 9.792, 0.629], [-1.259, 1.78, 0.629], [0.0, 2.67, 0.629], [-7.553, 7.121, 1.888], [-6.294, 8.011, 1.888], [-2.518, 7.121, 1.888], [-3.777, 4.451, 1.888], [-5.036, 7.121, 1.888], [-3.777, 8.011, 1.888], [-2.518, 3.561, 1.888], [-1.259, 4.451, 1.888], [-7.553, 10.682, 1.888], [-8.812, 8.011, 1.888], [0.0, 3.561, 1.888], [1.259, 4.451, 1.888], [-6.294, 8.902, 3.147], [-7.553, 6.231, 3.147], [-3.777, 5.341, 3.147], [-2.518, 6.231, 3.147], [-6.294, 5.341, 3.147], [-5.036, 6.231, 3.147], [-1.259, 5.341, 3.147], [-2.518, 2.67, 3.147], [-8.812, 8.902, 3.147], [-7.553, 9.792, 3.147], [-1.259, 1.78, 3.147], [0.0, 2.67, 3.147], [-7.561, 7.12, 4.408], [-8.813, 8.017, 4.401], [-0.0, 0.002, 4.399], [-6.3, 8.013, 4.398], [-5.046, 3.571, 4.404], [-5.043, 7.13, 4.403], [-6.31, 4.465, 4.404], [-0.011, 3.558, 4.405], [1.252, 4.439, 4.407], [-2.52, 3.56, 4.408], [-3.782, 4.454, 4.41], [-1.264, 4.448, 4.415], [-7.547, 9.777, 5.65], [1.252, 1.79, 5.66], [-6.292, 8.92, 5.661], [-7.561, 6.244, 5.68], [-0.006, 2.658, 5.666], [-2.514, 6.209, 5.68], [-5.038, 6.247, 5.691], [-6.295, 5.412, 5.686], [-3.782, 5.374, 5.678], [-1.252, 5.338, 5.695], [-1.252, 1.756, 5.689], [-2.508, 2.625, 5.693], [-3.774, 7.978, 6.796], [-5.058, 3.648, 6.847], [-3.772, 4.408, 6.85], [-2.544, 3.617, 6.845], [-5.008, 7.228, 6.897], [-8.81, 7.998, 6.901], [-1.283, 4.378, 6.902], [-6.311, 8.02, 6.91], [-7.543, 7.186, 6.915], [1.282, 4.373, 6.927], [-7.542, 10.661, 6.933], [-0.009, 3.53, 6.962], [0.009, 1.913, 8.247], [-7.579, 9.067, 8.268], [-3.699, 7.03, 8.444], [-2.701, 4.679, 8.492], [-0.407, 5.686, 8.856], [-7.633, 6.014, 8.865], [-0.996, 3.314, 9.864], [-4.877, 5.234, 9.855], [1.514, 3.599, 10.0], [-8.68, 8.012, 10.276], [-2.443, 6.268, 10.413], [-6.692, 9.193, 11.013], [-2.895, 3.943, 11.15], [-6.881, 6.536, 11.37], [-0.373, 5.024, 11.5], [-4.622, 7.592, 11.765], [-0.702, 2.554, 12.235], [-4.808, 5.021, 12.522], [1.734, 3.49, 12.624], [-8.392, 7.921, 12.876], [-2.287, 5.913, 12.938], [-6.09, 8.981, 13.398], [-2.646, 3.453, 13.603], [-6.374, 6.376, 13.949], [-0.14, 4.507, 14.085], [-3.995, 7.415, 14.279], [-0.317, 1.769, 14.592], [-4.335, 4.943, 15.112], [-8.163, 10.018, 15.161], [-1.784, 5.834, 15.512], [-8.225, 7.364, 15.471], [-5.78, 8.326, 15.82], [-1.901, 3.222, 16.003], [-6.129, 5.903, 16.654], [0.351, 4.292, 16.616]]}, "structure_relaxed_in_r2scan": {"lattice_angstrom": [[2.518, 3.561, 0.0], [-10.071, 7.121, 0.0], [-4.179, 1.178, 28.182]], "species": ["Ni", "Ni", "Ni", "Ni", "In", "In", "Ni", "Ni", "In", "In", "Ni", "Ni", "Ni", "Ni", "C", "C", "C", "C", "C", "C", "C", "C", "C", "C", "C", "C", "C", "C", "C", "C", "C", "C", "C", "C", "C", "C", "C", "C", "C", "C", "C", "C", "C", "C", "C", "C", "C", "C", "C", "C", "C", "C", "C", "C", "C", "C", "C", "C", "C", "C", "C", "C", "C", "C", "C", "C", "C", "C", "C", "C", "C", "C", "C", "C", "C", "C", "C", "C", "C", "C", "C", "C", "C", "C", "C", "C", "C", "C", "C", "C", "C", "C", "C", "C", "C", "C", "C", "C", "C", "C", "C", "C", "C", "C", "C", "C", "C", "C", "C", "C", "C", "C", "C", "C", "C", "C", "C", "C", "C", "C", "C", "C", "C", "C", "C", "C", "C", "C", "C", "C", "C", "C", "C", "C", "C", "C", "C", "C", "C", "C", "C", "C", "C", "C", "C", "C", "C", "C", "C", "C", "C", "C", "C", "C", "C", "C", "C", "C", "Ni", "Ni", "Ni", "Ni", "In", "In", "Ni", "In", "In", "Ni", "Ni", "Ni", "Ni", "Ni", "Ni", "In", "In", "Ni", "Ni", "In", "In", "Ni", "Ni", "Ni", "Ni", "Ni", "Ni", "In", "In", "Ni", "Ni", "In", "In", "Ni", "Ni"], "cartesian_positions_angstrom": [[-5.737, 7.626, -11.136], [-1.991, 2.358, -11.287], [-6.284, 5.234, -10.344], [0.077, 3.645, -10.452], [-3.894, 6.15, -10.029], [0.036, 1.111, -10.02], [-3.86, 3.29, -9.96], [-6.956, 9.287, -9.836], [-7.464, 7.054, -8.904], [-1.842, 4.273, -8.821], [-2.083, 1.779, -8.651], [1.26, 2.909, -8.414], [-5.09, 7.862, -8.297], [-5.076, 4.319, -8.24], [-2.518, 6.276, -6.934], [-5.055, 6.264, -6.919], [-1.25, 5.436, -6.914], [-3.814, 5.431, -6.913], [-7.568, 6.15, -6.88], [-7.572, 9.69, -6.865], [-6.284, 8.885, -6.867], [-6.292, 5.356, -6.868], [-1.243, 1.843, -6.859], [-2.481, 2.636, -6.874], [0.044, 2.618, -6.83], [1.261, 1.83, -6.781], [-2.513, 3.621, -5.708], [-8.806, 7.943, -5.685], [-1.257, 4.479, -5.697], [-7.546, 10.675, -5.683], [0.003, 3.601, -5.686], [-3.783, 4.478, -5.691], [1.271, 4.431, -5.696], [-7.545, 7.104, -5.665], [-5.039, 3.582, -5.657], [-6.296, 7.989, -5.648], [-5.041, 7.136, -5.641], [-3.773, 8.01, -5.647], [-2.505, 2.685, -4.424], [-0.002, 2.675, -4.415], [-1.252, 1.781, -4.418], [-2.509, 6.234, -4.404], [-1.247, 5.357, -4.415], [1.256, 1.777, -4.406], [-7.555, 9.779, -4.407], [-3.772, 5.349, -4.405], [-7.551, 6.222, -4.401], [-5.035, 6.228, -4.399], [-6.298, 8.9, -4.392], [-6.295, 5.339, -4.393], [-7.553, 7.121, -3.147], [-6.294, 8.011, -3.147], [-2.518, 7.121, -3.147], [-3.777, 4.451, -3.147], [-5.036, 7.121, -3.147], [-3.777, 8.011, -3.147], [-2.518, 3.561, -3.147], [-1.259, 4.451, -3.147], [-7.553, 10.682, -3.147], [-8.812, 8.011, -3.147], [0.0, 3.561, -3.147], [-1.259, 0.89, -3.147], [-6.294, 8.902, -1.888], [-7.553, 6.231, -1.888], [-3.777, 5.341, -1.888], [-2.518, 6.231, -1.888], [-6.294, 5.341, -1.888], [-5.036, 6.231, -1.888], [-1.259, 5.341, -1.888], [-2.518, 2.67, -1.888], [-8.812, 8.902, -1.888], [-7.553, 9.792, -1.888], [-1.259, 1.78, -1.888], [0.0, 2.67, -1.888], [-7.553, 7.121, -0.629], [-6.294, 8.011, -0.629], [-2.518, 7.121, -0.629], [-3.777, 4.451, -0.629], [-5.036, 7.121, -0.629], [-3.777, 8.011, -0.629], [-2.518, 3.561, -0.629], [-1.259, 4.451, -0.629], [-7.553, 10.682, -0.629], [-8.812, 8.011, -0.629], [0.0, 3.561, -0.629], [1.259, 4.451, -0.629], [-6.294, 8.902, 0.629], [-7.553, 6.231, 0.629], [-3.777, 5.341, 0.629], [-2.518, 6.231, 0.629], [-6.294, 5.341, 0.629], [-5.036, 6.231, 0.629], [-1.259, 5.341, 0.629], [-2.518, 2.67, 0.629], [-8.812, 8.902, 0.629], [-7.553, 9.792, 0.629], [-1.259, 1.78, 0.629], [0.0, 2.67, 0.629], [-7.553, 7.121, 1.888], [-6.294, 8.011, 1.888], [-2.518, 7.121, 1.888], [-3.777, 4.451, 1.888], [-5.036, 7.121, 1.888], [-3.777, 8.011, 1.888], [-2.518, 3.561, 1.888], [-1.259, 4.451, 1.888], [-7.553, 10.682, 1.888], [-8.812, 8.011, 1.888], [0.0, 3.561, 1.888], [1.259, 4.451, 1.888], [-6.294, 8.902, 3.147], [-7.553, 6.231, 3.147], [-3.777, 5.341, 3.147], [-2.518, 6.231, 3.147], [-6.294, 5.341, 3.147], [-5.036, 6.231, 3.147], [-1.259, 5.341, 3.147], [-2.518, 2.67, 3.147], [-8.812, 8.902, 3.147], [-7.553, 9.792, 3.147], [-1.259, 1.78, 3.147], [0.0, 2.67, 3.147], [-7.552, 7.13, 4.405], [-8.811, 8.011, 4.395], [-0.0, 0.002, 4.4], [-6.293, 8.02, 4.401], [-5.035, 3.567, 4.409], [-5.039, 7.137, 4.407], [-6.298, 4.459, 4.407], [-0.004, 3.553, 4.406], [1.257, 4.442, 4.406], [-2.52, 3.547, 4.42], [-3.775, 4.45, 4.411], [-1.263, 4.436, 4.411], [-7.55, 9.776, 5.646], [1.254, 1.779, 5.651], [-6.289, 8.929, 5.662], [-7.551, 6.25, 5.671], [-0.0, 2.648, 5.664], [-2.521, 6.201, 5.678], [-5.034, 6.248, 5.686], [-6.29, 5.415, 5.677], [-3.787, 5.364, 5.685], [-1.268, 5.315, 5.69], [-1.259, 1.756, 5.686], [-2.528, 2.609, 5.697], [-3.779, 7.974, 6.776], [-5.07, 3.631, 6.818], [-3.782, 4.396, 6.844], [-2.55, 3.599, 6.851], [-5.013, 7.222, 6.867], [-8.806, 7.997, 6.885], [-1.275, 4.367, 6.903], [-6.302, 8.02, 6.889], [-7.536, 7.186, 6.908], [1.284, 4.37, 6.914], [-7.542, 10.658, 6.922], [-0.007, 3.52, 6.938], [0.014, 1.921, 8.252], [-7.599, 9.087, 8.277], [-3.709, 7.013, 8.439], [-2.803, 4.59, 8.552], [-0.48, 5.597, 8.798], [-7.628, 6.027, 8.848], [-1.076, 3.177, 9.904], [-4.927, 5.244, 9.895], [1.459, 3.611, 10.044], [-8.712, 7.995, 10.266], [-2.455, 6.24, 10.376], [-6.724, 9.196, 10.972], [-2.947, 3.958, 11.17], [-6.925, 6.56, 11.366], [-0.393, 5.033, 11.437], [-4.653, 7.608, 11.752], [-0.78, 2.623, 12.319], [-4.848, 5.057, 12.573], [1.699, 3.538, 12.689], [-8.424, 7.995, 12.868], [-2.317, 5.933, 12.896], [-6.113, 9.053, 13.363], [-2.765, 3.543, 13.634], [-6.409, 6.438, 13.961], [-0.145, 4.602, 14.109], [-3.972, 7.452, 14.244], [-0.294, 1.789, 14.62], [-4.384, 5.057, 15.186], [-8.185, 10.074, 15.253], [-1.798, 5.966, 15.47], [-8.244, 7.44, 15.454], [-5.753, 8.404, 15.769], [-1.878, 3.349, 15.96], [-6.167, 6.058, 16.771], [0.344, 4.448, 16.674]]}}], "run_times": ["structure search with the learned potential PET-MAD (193 atoms): 978 s on 16 vCPUs (AMD EPYC).", "r²SCAN relaxation in our DFT code (193 atoms): 485 s on 16 vCPUs (AMD EPYC).", "r²SCAN single point in our DFT code (193 atoms): 487 s on 16 vCPUs (AMD EPYC)."]}